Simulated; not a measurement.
{"fragment": "CF", "formula": "CF", "face": "Co(0001)", "about": "Part of a network of reactions for the thermal atomic layer deposition of Co on itself. The slab was cut from the crystal at rev-vdW-DF2's lattice (a = 2.478, c = 4.003 Å), and is 6.0 Å thick, with its lowest 50% of atoms held. It's a magnet in rev-vdW-DF2, with up to 1.7 μB on an atom, and the learned potentials that proposed its structures take no spin. In rev-vdW-DF2's tests of this slab with Cl, CO and an adatom, a finer k-mesh than the energies' moved an energy of adsorption by up to 0.02 eV (1.2%), a wider cell (where the site was the same) by 0.01 eV (0.7%), and more held layers by 0.02 eV (0.9%), where the percentages are of those energies' mean size. r²SCAN+rVV10 makes the clean slab a stronger magnet than rev-vdW-DF2 does (1.80 μB an atom against 1.67), and can stand apart on it: counted from CH₄ and H₂, it puts a C atom 0.67 eV higher, against at most 0.13 on the pure metals without spin.", "method": "Plane-wave PAW DFT. rev-vdW-DF2 made the structures and vibrations, from starts that learned potentials proposed, and r²SCAN+rVV10, optB88-vdW and RPBE are single points on those structures. optB88-vdW is close kin to rev-vdW-DF2, so their agreement shows little, and RPBE has no dispersion, so it binds large fragments too weakly. A star marks what is adsorbed. Each fragment is alone in its cell on a clean face, where a film that grows is crowded and rough. Energies are electronic, with no zero-point energy unless they say so. The slab is Co64, with its lowest 32 atoms held, in a cell of 0.85 nm² by 22.5 Å, with a dipole correction. Its k-mesh is 2×2 shifted for structures and 3×3 shifted for energies, which are extrapolated from a Gaussian smearing of 0.2 eV. Each energy had a search for lower electronic states. rev-vdW-DF2's also tested for a magnet, and the other methods have spin only where it found one. Free molecules and solids were relaxed in rev-vdW-DF2 too, in cells and meshes of their own, and each method has one cutoff for them and the slab. Atoms count as bonded within 1.22 times the sum of their covalent radii plus 0.1 Å, and hollows of different stacking aren't told apart. Wavenumbers are with the slab held still, so by the reduced mass the stretch of a bond to one of its atoms is too low, by up to about half where that atom is much the lighter.", "search": "The learned potential PET-MAD relaxed 40 starts, which were made by docking it at random sites. It then tried 16 changes to the lowest. Another learned potential relaxed 48 more starts. DFT relaxed 2 of the proposed structures.", "known_errors": ["Against 9 binding energies of H, O and small molecules on Ru, Rh and Ir, derived from measurements, the mean absolute error was 0.33 eV (29% of the mean size) in rev-vdW-DF2, 0.49 (43%) in r²SCAN+rVV10, 0.33 (29%) in optB88-vdW and 0.29 (25%) in RPBE. In rev-vdW-DF2, all of them were too strong. RPBE's error is mostly that of NH₃ and two alkanes, which it binds too weakly or not at all. In rev-vdW-DF2, 7 differences between them of over 0.2 eV (0.61 on average) were 25% off, and 100% had the right sign. So rev-vdW-DF2 missed our pass mark (0.2 eV and 25%, with differences under 50% off and 85% right in sign). Trends between faces are barely tested. No measured case had a halogen, a precursor or a large ligand, or was on Mo or a compound.", "A random 75 early fragments were searched again, about three times as hard and from another seed. In rev-vdW-DF2 that found a state over 0.1 eV lower (3% of a mean formation energy) in 6 of them, by at most 0.8 eV. The larger ones among them had had about 50 to 65 starts on PET-MAD, where later ones have 112."], "formation_energy_eV": {"reaction": "CH4(g) + HF(g) → CF* + 2.5 H2(g)", "rev-vdW-DF2": 1.51, "r²SCAN+rVV10": 2.03, "optB88-vdW": 1.52, "RPBE": 2.13, "range": "0.62 eV, 34% of their mean size (0.52 eV without RPBE)", "signs": "agree"}, "in_rev-vdW-DF2": {"bonded": "C to 3 Co", "bonds_to_the_slab_Å": {"C1–Co(s)": [1.86, 1.86, 1.86]}, "own_bonds_Å": {"C1–F2": 1.33}, "bader_charge_e": -0.5, "bader_charges_e": {"C1": 0.12, "F2": -0.62}, "work_function_eV": {"clean": 5.21, "with_it": 5.34}, "d_band_centre_of_the_bonded_atoms_when_clean_eV": -1.39, "moment_of_the_cell_μB": {"clean": 106.89, "with_it": 104.96}, "largest_move_of_a_slab_atom_Å": 0.06, "wavenumbers_cm-1": "144 147 373 418 419 1119", "poses_and_their_eV_above_it_on_the_structures_mesh": [["C to 3 Co", 0.0], ["C to 3 Co", 0.13]], "structure_Å": "C1 0.00 0.00 1.21; F2 -0.01 0.00 2.54; Co(s) -1.26 -0.74 0.05; Co(s) 0.01 1.46 0.05; Co(s) 1.27 -0.73 0.05"}, "run_times": ["a search for a fragment's poses with the learned potential PET-MAD (66 atoms): 107 s on 16 vCPUs (AMD EPYC).", "relaxations with a learned potential, and not DFT (66 atoms): 5 s on one shared H100.", "rev-vdW-DF2 relaxation of a slab, 3 runs (64 to 66 atoms): 82 to 336 s each on 16 vCPUs (Intel Xeon).", "rev-vdW-DF2 single point on a slab, with a search for lower electronic states, 3 runs (64 to 66 atoms): 138 to 294 s each on 16 vCPUs (Intel Xeon).", "r²SCAN+rVV10 single point on a slab, with a search for lower electronic states, 2 runs (64 to 66 atoms): 241 to 265 s each on 16 vCPUs (AMD EPYC).", "optB88-vdW single point on a slab, with a search for lower electronic states, 2 runs (64 to 66 atoms): 203 to 277 s each on 16 vCPUs (Intel Xeon).", "RPBE single point on a slab, with a search for lower electronic states, 2 runs (64 to 66 atoms): 124 to 224 s each on 16 vCPUs (AMD EPYC, Intel Xeon).", "rev-vdW-DF2 force constants of an adsorbate by finite differences in the DFT code (66 atoms): 518 s on 16 vCPUs (Intel Xeon)."]}